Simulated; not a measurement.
{"formula": "CoIr6B3", "space_group": "P2_1/m", "property": "Mössbauer parameters", "of": {"nucleus": "193Ir"}, "method": {"name": "r²SCAN", "program": "dft", "known_error": "These runs use the DFT code's usual PAW data, as the ground state did."}, "notes": ["The hyperfine field rests on the calculated magnetic order, leaves out its orbital and dipolar parts, which can be as large, and isn't given as a value. It has hardly been tested at this nucleus, and may be several times off.", "Spin–orbit coupling is left out, which can move the gradients at and beside Ir. In our tests it moved some heavy elements' by next to nothing, and Bi's in Bi₂Se₃ by over half.", "The gradients are those of the magnetic state, whose order, uneven filling of the orbitals or slight distortion can give a site a gradient or an asymmetry that the structure's symmetry forbids.", "Where the asymmetry is near 1, the signs and Vzz's axis say little.", "The remaining notes are on the crystal's structure and ground state.", "r²SCAN puts the magnetic metals Cr, Fe and Co too low in energy beside many of their compounds, so one that has been made can seem unstable, most of all where that element is among its competing phases.", "r²SCAN can give a metal moments that are too large, or that the real one lacks, and can choose the wrong order."], "caution": "The crystal's structure or ground state is in some doubt; see the notes after the results.", "structure": {"cell": {"a": 9.524, "b": 2.775, "c": 9.951, "beta": 113.87}, "sites": [["Co", "2e", 0.0345, 0.25, 0.4016], ["Ir", "2e", 0.2181, 0.25, 0.6911], ["Ir", "2e", 0.3884, 0.25, 0.3069], ["Ir", "2e", 0.5314, 0.25, 0.8951], ["Ir", "2e", 0.7036, 0.25, 0.5131], ["Ir", "2e", 0.8475, 0.25, 0.0821], ["Ir", "2e", 0.8896, 0.25, 0.8019], ["B", "2e", 0.2134, 0.25, 0.0932], ["B", "2e", 0.4233, 0.25, 0.6504], ["B", "2e", 0.6554, 0.25, 0.1369]], "relaxed_in": "r²SCAN", "starting_structure": "a calculated one from the Alexandria database"}, "values": {"sites": {"Ir1": {"isomer_shift_mm_per_s": -0.1, "quadrupole_splitting_mm_per_s": 1.34, "Vzz_1e21_V_per_m2": 8.61, "asymmetry": 0.26, "Vzz_axis": "at 35° to its shortest bond (to B)", "contact_hyperfine_field_T": null}, "Ir2": {"isomer_shift_mm_per_s": -0.02, "quadrupole_splitting_mm_per_s": -1.61, "Vzz_1e21_V_per_m2": -10.1, "asymmetry": 0.48, "Vzz_axis": "at 46° to its shortest bond (to B)", "contact_hyperfine_field_T": null}, "Ir3": {"isomer_shift_mm_per_s": -0.57, "quadrupole_splitting_mm_per_s": -1.74, "Vzz_1e21_V_per_m2": -11.3, "asymmetry": 0.11, "Vzz_axis": "towards a neighbouring B", "contact_hyperfine_field_T": null}, "Ir4": {"isomer_shift_mm_per_s": 0.07, "quadrupole_splitting_mm_per_s": -1.42, "Vzz_1e21_V_per_m2": -9.15, "asymmetry": 0.2, "Vzz_axis": "at 42° to its shortest bond (to B)", "contact_hyperfine_field_T": null}, "Ir5": {"isomer_shift_mm_per_s": 0.2, "quadrupole_splitting_mm_per_s": 1.04, "Vzz_1e21_V_per_m2": 6.06, "asymmetry": 0.84, "Vzz_axis": "at 25° to its shortest bond (to B)", "contact_hyperfine_field_T": null}, "Ir6": {"isomer_shift_mm_per_s": -0.09, "quadrupole_splitting_mm_per_s": 1.66, "Vzz_1e21_V_per_m2": 10.7, "asymmetry": 0.06, "Vzz_axis": "at 82° to its shortest bond (to B)", "contact_hyperfine_field_T": null}}, "mean_isomer_shift_mm_per_s": -0.08}, "ground_state": {"method": "r²SCAN", "program": "dft", "energy_above_hull_meV_per_atom": 24, "magnetic_order": "ferromagnetic", "kind_of_order_is_decided_in_this_method": false}, "notes_on_the_results": {"notes": ["The parameters are for atoms at rest. Velocities are for the γ ray of 73 keV. The splitting has the sign of eQVzz, for the ground level's tabulated quadrupole moment Q of +751 mb (Stone, IAEA, INDC(NDS)-0833, 2021). A site's number counts its element's sites in the structure's order.", "At Ir1 the calculation gives a contact hyperfine field of −58.7 T, counted as positive along the crystal's net spin moment.", "At Ir2 the calculation gives a contact hyperfine field of −3.9 T, counted as positive along the crystal's net spin moment.", "At Ir3 the calculation gives a contact hyperfine field of +0.7 T, counted as positive along the crystal's net spin moment.", "At Ir4 the calculation gives a contact hyperfine field of −23.1 T, counted as positive along the crystal's net spin moment.", "At Ir5 the calculation gives a contact hyperfine field of −7.8 T, counted as positive along the crystal's net spin moment.", "At Ir6 the calculation gives a contact hyperfine field of −13.7 T, counted as positive along the crystal's net spin moment.", "By Löwdin's projections in the DFT code, Ir2's d orbitals hold 7.81 electrons, and dxy + dx²−y² − (dxz + dyz)/2 − dz² is +0.02, with z along the axis of Vzz; Ir3's d orbitals hold 7.81 electrons, and dxy + dx²−y² − (dxz + dyz)/2 − dz² is +0.06, with z along the axis of Vzz; Ir6's d orbitals hold 7.89 electrons, and dxy + dx²−y² − (dxz + dyz)/2 − dz² is −0.04, with z along the axis of Vzz. These counts move charge from anions to cations, so they compare only between sites with like neighbours, and to about 0.03 electron. A positive imbalance makes Vzz more positive, but uneven p orbitals, which aren't counted, often outweigh it.", "The isomer shift is against Ir metal, from the density at the nucleus by a straight line that is fitted to the measured shifts of 7 sites. So few sites make the known error itself unsure, and five of them are complex ions, which we calculated in salts of our own choice.", "The remaining notes are on the crystal's structure and ground state.", "The magnetic order is undecided, since the lowest states are too close to rank with confidence."]}, "run_times": {"this_property": ["r²SCAN single point with electric field gradients (20 atoms, 768 k-points, spin-polarised): 5.2 min on 16 vCPUs (Intel Xeon).", "r²SCAN single point with electric field gradients on a coarser k-mesh as a check (20 atoms, 360 k-points, spin-polarised): 3.1 min on 16 vCPUs (Intel Xeon).", "r²SCAN single point (20 atoms, 480 k-points, spin-polarised): 3.6 min on 16 vCPUs (Intel Xeon).", "Together these used 3.2 vCPU-hours."]}}